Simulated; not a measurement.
{"formula": "Sr2AuZn7", "space_group": "P-4m2", "property": "Bader charges", "method": {"name": "r²SCAN, with Bader's analysis of the density", "program": "our DFT code", "known_error": "In our tests on over 100 crystals, our DFT code's and VASP's mean charges of an element differed by 0.01 e in the median, and by about 0.3 e at most, in perchlorates, where our DFT code's match a calculation with all the electrons."}, "notes": ["Sites are numbered by element in the order of the structure's list, and are given only where an element's atoms differ by 0.05 e or more.", "A Bader charge is not an oxidation state: in a salt it's usually smaller, and in an alloy it also counts how the atoms share the space.", "Our own script averages the atoms' charges, and gives any maximum of the density on a bond between two like atoms of a non-metal or metalloid to those atoms.", "Electrons between the atoms, as in an electride, count as an atom's unless the density has a maximum there.", "The values leave out spin–orbit coupling."], "structure": {"cell": {"a": 4.401, "c": 10.492}, "sites": [["Sr", "2g", 0, 0.5, 0.2505], ["Au", "1a", 0, 0, 0], ["Zn", "1b", 0.5, 0.5, 0], ["Zn", "1c", 0.5, 0.5, 0.5], ["Zn", "1d", 0, 0, 0.5], ["Zn", "2g", 0, 0.5, 0.6245], ["Zn", "2g", 0, 0.5, 0.8685]], "relaxed_in": "r²SCAN", "starting_structure": "a calculated one from the Alexandria database"}, "values": {"mean_charges_e": {"Sr": 1.4, "Au": -0.99, "Zn": -0.26}, "charges_of_unlike_sites_e": {"Zn1": -0.12, "Zn2": -0.26, "Zn3": -0.27, "Zn4": -0.44, "Zn5": -0.14}, "mean_basin_volumes_Å3": {"Sr": 19.3, "Au": 26.7, "Zn": 19.7}}, "ground_state": {"method": "r²SCAN", "program": "our DFT code", "energy_above_hull_meV_per_atom": 55, "magnetic_order": "none"}, "run_times": {"this_property": ["Our DFT code, r²SCAN single point with Bader charges (10 atoms, 432 k-points): 39 s on 4 vCPUs (AMD EPYC)."]}}